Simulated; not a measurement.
{"formula": "Na2AmIO6", "space_group": "R-3", "property": "refractive index and optical absorption", "method": {"name": "r²SCAN by independent particles, moved to HSE06's gap, without excitons, local fields, phonons or spin–orbit coupling", "program": "dft", "known_error": "In our test on PbTe, whose gap spin–orbit coupling nearly closes, this method falsely made it a solar cell of 28% efficiency."}, "notes": ["Spin–orbit coupling, which is left out, splits a partly filled f shell, and may change the gap and this spectrum markedly.", "The onsets share the error of HSE06's gap. We have no test on such magnets, and in our tests on four magnetic dioxides of actinides HSE06 missed the measured gap by 0.3 eV on average.", "Coordinates of k are in the reciprocal axes of the conventional cell.", "The remaining notes are on the crystal's structure and ground state.", "Nearly all the compounds of Am from which the hull is built are copies of like elements' compounds, so a missing competing phase is likelier than usual.", "A partly filled 5f shell has several states in r²SCAN, and a calculation can end in one that is up to 0.1 eV per atom above the lowest, with another gap and another ranking of the magnetic orders. In our tests against measurement, r²SCAN bound trivalent americium too weakly, by about 0.8 eV for each Am atom, and tetravalent by 0.4. So it can make americium divalent where it really isn't.", "The ground state's moments on americium are the spins alone, without the orbital moments that spin–orbit coupling brings. In trivalent americium, the usual kind, the orbital moment cancels the spin, so americium may really have no moment.", "r²SCAN puts the filled 5f levels of americium too high and the empty ones too low, so the real gap may be much wider than r²SCAN's, as it was by 1.5 to 2 eV in our tests of three dioxides.", "The ground state's two gaps alone don't show whether spin–orbit coupling has inverted the bands.", "With spin–orbit coupling a gap in r²SCAN is usually too narrow, unless the bands are inverted, so it needn't be nearer the real one than the gap without.", "r²SCAN can choose the wrong magnetic order, or give one to a crystal that really has none."], "caution": "Some of these results are doubtful; see the notes after them.", "structure": {"cell": {"a": 5.769, "c": 13.891}, "sites": [["Na", "6c", 0, 0, 0.265], ["Am", "3a", 0, 0, 0], ["I", "3b", 0, 0, 0.5], ["O", "18f", 0.0453, 0.4275, 0.2452]], "relaxed_in": "r²SCAN", "starting_structure": "a guess, made by putting other elements into another crystal's structure, with its cell estimated from like compounds, by learned potentials and a fit to DFT's volumes"}, "values": {"refractive_index_at_long_wavelengths": 1.9, "electronic_permittivity": 3.6, "refractive_index_at_589_nm": 1.97, "refractive_index_at_589_nm_by_polarisation": {"across c": 1.97, "along c": 1.98}, "birefringence_at_long_wavelengths": 0.001, "birefringence_at_589_nm": 0.007, "abbe_number": null, "onset_of_direct_absorption_at_1_per_μm_eV": 2.74, "onset_above_band_gap_eV": 0.02, "onset_of_direct_absorption_at_10_per_μm_eV": 3.19, "direct_absorption_at_589_nm_per_μm": 0, "efficiency_of_an_ideal_solar_cell_0.5_μm_thick_by_direct_absorption_percent": 8.0}, "ground_state": {"method": "r²SCAN", "program": "dft", "energy_above_hull_meV_per_atom": 81, "magnetic_order": "ferromagnetic", "kind_of_order_is_decided_in_this_method": false}, "notes_on_the_results": {"notes": ["Spin–orbit coupling takes much of r²SCAN's gap, so this spectrum, which lacks it, may be far from the real one.", "Every transition is moved up by 2.34 eV, which makes the least direct gap 2.72 eV, as in HSE06. That is also its band gap.", "The transition across r²SCAN's least direct gap, at the zone-boundary point k = (0, 0, 1.5), is forbidden or nearly so: its Kane energy 2|p|²/m is under 0.01 eV. No transition at that point up to 3.0 eV higher has a mean Kane energy of 1 eV.", "The polarisations' onsets lie close together: their spread, from where one reaches 1 per μm to where all do, is 0.01 eV.", "Up to 10 eV, the mean ε₂, smoothed by 0.1 eV, has 5 peaks, of which the lowest in energy and the most prominent are 1.1 at 3.1 eV, 1.8 at 4.4 eV, 3.2 at 7.7 eV and 1.7 at 8.8 eV.", "The mean index rises by 0.0946 from 656 to 486 nm, for an Abbe number of 10.3, which doesn't count, since the crystal absorbs at or near those wavelengths.", "Sunlight (AM1.5G) offers 3.8 mA/cm² above the band gap of 2.72 eV, of which a film 500 nm thick on a mirror, with no reflection at its front, absorbs 3.6. With only the radiative loss of a perfect absorber with that gap, a film's efficiency would be 8.0%. That is as uncertain as the absorption near the edge.", "The shift exceeds the gap that it corrects, so the strength of the absorption near the edge is uncertain. Where that absorption is strong, the index is uncertain too, even at long wavelengths. In a magnet one shift for all transitions is crude, and those within an ion's own shell, which colour many such crystals, are missing. With Am, spin–orbit coupling could lower the edge by anything from almost nothing to about 1.2 eV, and no value from this spectrum is corrected for that. If p, d or f levels of Am and I form a band edge, spin–orbit coupling mixes them, which can brighten a weak or forbidden transition, though not one that parity forbids. r²SCAN misplaces the f levels of Am, so the transitions from or to them are unreliable.", "The remaining notes are on the crystal's structure and ground state.", "The magnetic order is undecided, since the lowest states are too close to rank with confidence.", "The gap depends on the order: in r²SCAN and on the same k-points, another state, with opposed spins and no net moment, has a gap that is 0.14 eV wider."]}, "run_times": {"this_property": ["HSE06 single point, 2 runs (10 atoms, 4×4×4 k-mesh, spin-polarised): 35 to 38 s each on 16 vCPUs (AMD EPYC).", "PBEsol+U single point, 2 runs (10 atoms, 3×3×3 k-mesh, spin-polarised): 7 s each on 4 vCPUs (Intel Xeon).", "PBEsol+U search for the lowest filling of the orbitals (10 atoms, 3×3×3 k-mesh, spin-polarised, light settings): 22 s on 4 vCPUs (Intel Xeon).", "r²SCAN single point with independent-particle optics, 2 runs (10 atoms, 400 k-points, spin-polarised): 36 s (1 k-point for the optics, 25 empty bands) and 3.0 min (42 empty bands, k·p interpolation between the k-points) on 16 vCPUs (Intel Xeon).", "Together these used 80 vCPU-minutes."]}}